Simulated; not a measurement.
{"formula": "Y8As3PSe3", "space_group": "R-3m", "property": "optical response and colour of a metal", "method": {"name": "r²SCAN+rVV10", "program": "dft", "known_error": "In our tests on 21 metals, its reflectance near 633 nm missed the measured one by 4 percentage points in the median, but by 19 to 28 in copper, TiN and AuAl₂, and in an earlier test by 38 in VN."}, "notes": ["The spectrum is that of independent particles, without local fields or spin–orbit coupling. The free electrons' damping isn't calculated, but taken as 0.1 eV. The transitions between bands are smeared by 0.1 eV, and their lifetimes, which would smooth peaks and dips, are left out.", "A reflectance is a flat surface's at normal incidence, and the colour is that of its mirror reflection in daylight. They and ε are means over polarisations. The film is free-standing and has that mean ε, and the sunlight is AM1.5G. The sphere is far smaller than the wavelength, and a value for a range is a mean over photon energy. The dip is the lowest clear local minimum from 390 to 750 nm, and its place is only rough.", "The lowest plasmon is taken as the first energy at which ε₁ rises through zero with an ε₂ under 2, or under 5 if that zero is sharp. The strongest peak of energy loss can lie far higher. Over 8 eV ε₁ often grazes zero, so the plasmon can be many eV wide, and another zero could have counted. Its energy hasn't been tested against measurement."], "values": {"unscreened_plasma_energy_of_free_electrons_eV": 2.93, "least_unscreened_plasma_energy_over_polarisations_eV": 2.88, "polarisation_of_plasmon_and_onset": "none, as they are those of the mean ε", "lowest_plasmon_eV": 16.47, "interband_onset_eV": null, "reflectance_percent": {"450 nm": 27, "550 nm": 19, "633 nm": 20, "650 nm": 24}, "permittivity_at_633_nm": {"ε1": 1.2, "ε2": 3.6}, "dip_in_reflectance": {"wavelength_nm": 600, "reflectance_percent": 17}, "interband_ε2": {"0.5 eV": 41, "0.75 eV": 19, "1 eV": 17, "1.25 eV": 11, "1.5 eV": 6.5, "2 eV": 3.3, "3 eV": 6.7, "5 eV": 7.7}, "colour_CIELAB": {"L*": 51, "a*": 3, "b*": -13, "C*": 13}, "sunlight_absorbed_by_an_opaque_piece_percent": 58, "daylight_through_a_10_nm_film_percent": 68, "width_of_hyperbolic_range_eV": 0.0, "absorption_of_a_small_sphere_in_water_um2_per_um3": {"400 to 700 nm": 15, "700 to 1350 nm": 17}, "mean_interband_ε2_from_800_to_2500_nm": 16}, "structure": {"cell": {"a": 8.1, "c": 19.891}, "sites": [["Y", "6c", 0, 0, 0.2458], ["Y", "18h", 0.1603, 0.8397, 0.0829], ["As", "9d", 0.5, 0, 0.5], ["P", "3a", 0, 0, 0], ["Se", "9e", 0.5, 0, 0]], "relaxed_in": "r²SCAN+rVV10", "starting_structure": "a calculated one from the Alexandria database"}, "ground_state": {"method": "r²SCAN+rVV10", "program": "dft", "energy_above_hull_meV_per_atom": 39, "magnetic_order": "none"}, "notes_on_the_results": {"notes": ["The free electrons' plasma energy is 2.93 eV (2.9 across c and 3.0 along c). The mean ε₁ first rises through zero at 1.83 eV, but with an ε₂ of 4.3 that is too damped to count as a plasmon. With such a loss a zero counts only if its width is under a fifth of its energy, and this one's width is 0.90 eV. The lowest zero that is sharp, or has little loss, is the plasmon at 16.47 eV.", "Up to 8 eV, the mean ε₂ of the transitions between bands has a local peak of 7.8 at 5.1 eV. It is already over 1 at 0.3 eV, the lowest energy that is looked at, so no onset is given. A clear window, in which it stays under 1 just above the plasmon, is looked for only where the plasmon lies under 5 eV.", "At 633 nm, depending on the polarisation, it reflects 22% across c and 18% along c, a contrast of 3 points by the unrounded values.", "Between 0.5 and 5 eV, a small sphere of it in water absorbs with its most prominent peak at 1.69 eV, where its cross-section for each volume is 30 μm² per μm³ and ε is −1.7 + 4.5i for the polarisation that absorbs most. By 5 eV that cross-section has risen further, to 39. The sphere's plasmon needs ε₁ near −3.5 and a small ε₂.", "From 6.82 eV to 6.98 eV, ε₁ is negative for one polarisation and positive for another, and that is the widest of several such stretches. But to count as hyperbolic it has to be larger in size than ε₂ in both, and no such range is 0.05 eV wide. Within that stretch it comes nearest at 6.92 eV, where ε is −0.62 + 6.3i across c and 0.14 + 6.7i along c."]}, "run_times": {"this_property": ["r²SCAN+rVV10 single point with independent-particle optics (15 atoms, 196 k-points, 238 bands, k·p interpolation between the k-points): 53 s on 16 vCPUs (AMD EPYC)."]}}